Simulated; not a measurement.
{"formula": "Mg0.875Cu0.125O", "space_group": "Fm-3m", "property": "random alloy", "of": {"alloy": "Mg1-xCuxO", "x": 0.125}, "method": {"name": "r²SCAN on a special quasirandom cell of 64 atoms, at 0 K and without the entropy of mixing; the gap is HSE06's without spin–orbit coupling, from that cell's highest filled level to its lowest empty one", "program": "The DFT code, and icet 4.0 for the arrangement", "known_error": "In our tests on nine magnetic oxides of copper, HSE06's gap was always wider than the measured one, by 1.4 eV on average."}, "notes": ["The gap is that of one small arrangement, whose outermost levels may lie on a few atoms, so it can differ in a larger cell.", "The cell's spins were started in the antiferromagnetic order that was found for CuO. No other start was tried, so a lower state may exist, and a real alloy's spins may be disordered. The mixing energy is taken from each end member's own lowest state, which for MgO has no moments.", "Without a U, r²SCAN's gap in a compound with moments on an open d shell can be several times too narrow, or missing.", "HSE06 can hold up the moments of an open d shell, and open a false gap in a compound that is really a metal, or make a real gap far too wide.", "r²SCAN can choose the wrong magnetic order for an end member, or give one to a crystal that really has none.", "The cell holds only 4 Cu atoms, so it is a rough stand-in for a random alloy.", "The distances are means over each shared site's 6 nearest atoms.", "The formation energy is relative to hcp Mg, fcc Cu and O₂ molecules."], "caution": "Some of these results are doubtful; see the notes after them.", "values": {"band_gap_eV": 3.39, "mixing_energy_meV_per_atom": 10.0, "interaction_parameter_eV_per_shared_site": 0.183, "formation_energy_eV_per_atom": -2.665, "net_spin_moment_μB_per_atom": 0.0, "mean_sizes_of_spin_moments_in_atomic_spheres_μB": {"Cu": 0.66}, "density_g_per_cm3": 4.03, "volume_Å3_per_atom": 9.32, "volume_above_vegards_law_percent": 0.3, "mean_nearest_neighbour_distances_Å": {"Mg–O": 2.1, "Cu–O": 2.13}}, "structure": {"cell": {"a": 4.21}, "sites": [[{"Mg": 0.875, "Cu": 0.125}, "4a", 0, 0, 0], ["O", "4b", 0.5, 0.5, 0.5]], "relaxed_in": "r²SCAN", "starting_structure": "one between the relaxed MgO and CuO, both begun in the structure of MgO, which is a measured one from the Crystallography Open Database"}, "ground_state": {"method": "r²SCAN", "program": "dft", "energy_above_hull_meV_per_atom": 32}, "notes_on_the_results": {"notes": ["By a learned potential, CuO would distort in this structure and gain 95 meV per atom. Its energy and volume leave that out, while the alloy's cell was free to distort, so the mixing energy may be too low, and the departure from Vegard's law may be the distortion's.", "Among measured and predicted phases the hull is of MgO (Fm-3m) and CuO (C2/c), and lies 22 meV per atom below the end members in this structure, from which the mixing energy is taken.", "The structure is the supercell's average, in MgO's symmetry, and the atoms lie up to 0.22 Å from its sites. A learned potential took the relaxation's first steps, and DFT finished it."]}, "run_times": {"this_property": ["r²SCAN single point, 2 runs (2 atoms): 5 s (8×8×8 k-mesh, spin-polarised) and 6 s (2,000 k-points) on 4 vCPUs (Intel Xeon).", "r²SCAN relaxation (2 atoms, 8×8×8 k-mesh, 4 steps): 5 s on 4 vCPUs (Intel Xeon).", "r²SCAN single point with band energies, 2 runs (2 atoms, 8×8×8 k-mesh): 3 s (bands at 2 k-points) and 6 s (bands at 108 k-points) on 4 vCPUs (Intel Xeon).", "The learned potential PET-MAD, first guess at the structure, which DFT may not use (2 atoms): 9 s on 4 vCPUs (AMD EPYC).", "r²SCAN single point, 10 runs: from 4 s (2 atoms, 10×10×10 k-mesh, light settings) to 9 s (8 atoms, 256 k-points, spin-polarised, light settings) on 4 vCPUs (Intel Xeon), summing to 68 s.", "r²SCAN single point, 2 runs (spin-polarised): 7 s (8 atoms, 3,456 k-points) and 11 min (64 atoms, 280 k-points) on 16 vCPUs.", "r²SCAN relaxation, 5 runs (2 atoms): from 9 s (17×17×17 k-mesh, 4 steps) to 18 s (24×24×24 k-mesh, spin-polarised, 2 steps) on 4 vCPUs (Intel Xeon), summing to 65 s.", "r²SCAN relaxation, 2 runs (spin-polarised): 14 s (8 atoms, 486 k-points, 7 steps) and 6.9 min (64 atoms, 75 k-points, 5 steps) on 16 vCPUs (Intel Xeon).", "r²SCAN single point with band energies, 3 runs (spin-polarised): from 9 s (8 atoms, 3,456 k-points, bands at 270 k-points) to 5.7 min (64 atoms, 280 k-points, bands at 151 k-points) on 16 vCPUs (AMD EPYC), summing to 11 min.", "The learned potential PET-OMat, relaxations of the shaken end members, with the choice of their supercell (64 atoms): 2.1 min on 4 vCPUs (AMD EPYC).", "icet and the learned potential PET-OMat, search for a special quasirandom structure, and its relaxation to start DFT from (64 atoms): 44 s on 4 vCPUs (AMD EPYC).", "HSE06 single point with band energies (64 atoms, 12 k-points, bands at 2 k-points, spin-polarised): 1.9 min on 32 vCPUs (AMD EPYC).", "Together these used 9.1 vCPU-hours.", "Its runs, timed or not, include those on its pure end members."]}}